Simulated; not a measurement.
{"series": "β-hydride elimination, as the reaction changes (crystal: InP; face: (001)-2×4 with mixed dimers; cover of the other sites: none; site: the two atoms of one dimer; other atom's group: nothing)", "what_changes": "the reaction", "about": "These values are gathered from the members' own records, and the series may have further members that aren't given here. A pair of members is compared in the methods that have both. The methods disagree on it if two put it in opposite orders, each by more than any stated margin, and it's otherwise too close to tell if one is within that margin. Signs are counted likewise. A percentage is null where the mean size is within the margin. Agreement between methods doesn't show that they're right.", "quantities": [{"quantity": "the barrier from the lowest earlier minimum on the surface to the saddle, in eV", "methods_and_checks": ["Plane-wave PAW DFT on slabs in the DFT code, with no zero-point terms. A learned potential proposed the structures, r²SCAN+rVV10 converged them, and any other method is a single point on those. Too few measurements were found to check this sort of step. Against 2 barriers to ethylene's leaving from ethyl groups on Si(001), with and without Ge, with zero-point terms added and the lowest of our mechanisms for each, r²SCAN+rVV10 was off by 0.06 eV on average (3% of their mean size), and too high in 1. On the same structures the error was 0.17 eV (9%) in HSE06-D3(BJ), 0.16 eV (8%) in rev-vdW-DF2, 0.59 eV (31%) in RPBE. Both references rest on desorption peaks with an assumed prefactor, and are uncertain by about 15%. RPBE has no dispersion term, so can put a state that dispersion binds, as it does a large adsorbed molecule, far too high. The methods' agreement is therefore also counted without it."], "members": [{"member": "C(CH₃)₃* → H* + CH₂C(CH₃)₂(g), at the two atoms of one dimer (In–C(CH₃)₃ and bare P)", "r²SCAN+rVV10": 1.16, "HSE06-D3(BJ)": 1.21, "rev-vdW-DF2": 1.17, "RPBE": 1.19}, {"member": "C₂H₅* → H* + C₂H₄(g), at the two atoms of one dimer (In–C₂H₅ and bare P)", "r²SCAN+rVV10": 0.96, "HSE06-D3(BJ)": 0.99, "rev-vdW-DF2": 1.07, "RPBE": 1.24}], "agreement": {"margin": 0.03, "all methods but RPBE": {"on_each_member's_sign": {"agree": 2, "disagree": 0}, "on_each_pair's_order": {"agree": 1, "disagree": 0}}, "all methods": {"on_each_member's_sign": {"agree": 2, "disagree": 0}, "on_each_pair's_order": {"agree": 0, "disagree": 1}}, "HSE06-D3(BJ) against r²SCAN+rVV10": {"on_each_member's_sign": {"agree": 2, "disagree": 0}, "on_each_pair's_order": {"agree": 1, "disagree": 0}, "mean_difference": 0.04, "mean_absolute_difference_as_percent_of_the_mean_size": 3.8, "mean_absolute_difference_in_changes_between_members_as_percent_of_their_mean_size": 10.0}, "rev-vdW-DF2 against r²SCAN+rVV10": {"on_each_member's_sign": {"agree": 2, "disagree": 0}, "on_each_pair's_order": {"agree": 1, "disagree": 0}, "mean_difference": 0.06, "mean_absolute_difference_as_percent_of_the_mean_size": 5.7, "mean_absolute_difference_in_changes_between_members_as_percent_of_their_mean_size": 50.0}, "RPBE against r²SCAN+rVV10": {"on_each_member's_sign": {"agree": 2, "disagree": 0}, "on_each_pair's_order": {"agree": 0, "disagree": 1}, "mean_difference": 0.155, "mean_absolute_difference_as_percent_of_the_mean_size": 14.6, "mean_absolute_difference_in_changes_between_members_as_percent_of_their_mean_size": 125.0}}}, {"quantity": "the largest rise on the whole way from the reactants to the products, any desorption included, in eV", "methods_and_checks": ["Plane-wave PAW DFT on slabs in the DFT code, with no zero-point terms. A learned potential proposed the structures, r²SCAN+rVV10 converged them, and any other method is a single point on those. Too few measurements were found to check this sort of step. Against 2 barriers to ethylene's leaving from ethyl groups on Si(001), with and without Ge, with zero-point terms added and the lowest of our mechanisms for each, r²SCAN+rVV10 was off by 0.06 eV on average (3% of their mean size), and too high in 1. On the same structures the error was 0.17 eV (9%) in HSE06-D3(BJ), 0.16 eV (8%) in rev-vdW-DF2, 0.59 eV (31%) in RPBE. Both references rest on desorption peaks with an assumed prefactor, and are uncertain by about 15%. RPBE has no dispersion term, so can put a state that dispersion binds, as it does a large adsorbed molecule, far too high. The methods' agreement is therefore also counted without it."], "members": [{"member": "C(CH₃)₃* → H* + CH₂C(CH₃)₂(g), at the two atoms of one dimer (In–C(CH₃)₃ and bare P)", "r²SCAN+rVV10": 1.16, "HSE06-D3(BJ)": 1.21, "rev-vdW-DF2": 1.17, "RPBE": 1.19}, {"member": "C₂H₅* → H* + C₂H₄(g), at the two atoms of one dimer (In–C₂H₅ and bare P)", "r²SCAN+rVV10": 0.96, "HSE06-D3(BJ)": 0.99, "rev-vdW-DF2": 1.07, "RPBE": 1.24}], "agreement": {"margin": 0.03, "all methods but RPBE": {"on_each_member's_sign": {"agree": 2, "disagree": 0}, "on_each_pair's_order": {"agree": 1, "disagree": 0}}, "all methods": {"on_each_member's_sign": {"agree": 2, "disagree": 0}, "on_each_pair's_order": {"agree": 0, "disagree": 1}}, "HSE06-D3(BJ) against r²SCAN+rVV10": {"on_each_member's_sign": {"agree": 2, "disagree": 0}, "on_each_pair's_order": {"agree": 1, "disagree": 0}, "mean_difference": 0.04, "mean_absolute_difference_as_percent_of_the_mean_size": 3.8, "mean_absolute_difference_in_changes_between_members_as_percent_of_their_mean_size": 10.0}, "rev-vdW-DF2 against r²SCAN+rVV10": {"on_each_member's_sign": {"agree": 2, "disagree": 0}, "on_each_pair's_order": {"agree": 1, "disagree": 0}, "mean_difference": 0.06, "mean_absolute_difference_as_percent_of_the_mean_size": 5.7, "mean_absolute_difference_in_changes_between_members_as_percent_of_their_mean_size": 50.0}, "RPBE against r²SCAN+rVV10": {"on_each_member's_sign": {"agree": 2, "disagree": 0}, "on_each_pair's_order": {"agree": 0, "disagree": 1}, "mean_difference": 0.155, "mean_absolute_difference_as_percent_of_the_mean_size": 14.6, "mean_absolute_difference_in_changes_between_members_as_percent_of_their_mean_size": 125.0}}}, {"quantity": "the reaction energy, in eV", "methods_and_checks": ["Plane-wave PAW DFT on slabs in the DFT code, with no zero-point terms. A learned potential proposed the structures, r²SCAN+rVV10 converged them, and any other method is a single point on those. Too few measurements were found to check this sort of step. Against 2 barriers to ethylene's leaving from ethyl groups on Si(001), with and without Ge, with zero-point terms added and the lowest of our mechanisms for each, r²SCAN+rVV10 was off by 0.06 eV on average (3% of their mean size), and too high in 1. On the same structures the error was 0.17 eV (9%) in HSE06-D3(BJ), 0.16 eV (8%) in rev-vdW-DF2, 0.59 eV (31%) in RPBE. Both references rest on desorption peaks with an assumed prefactor, and are uncertain by about 15%. RPBE has no dispersion term, so can put a state that dispersion binds, as it does a large adsorbed molecule, far too high. The methods' agreement is therefore also counted without it."], "members": [{"member": "C(CH₃)₃* → H* + CH₂C(CH₃)₂(g), at the two atoms of one dimer (In–C(CH₃)₃ and bare P)", "r²SCAN+rVV10": 0.58, "HSE06-D3(BJ)": 0.59, "rev-vdW-DF2": 0.55, "RPBE": 0.1}, {"member": "C₂H₅* → H* + C₂H₄(g), at the two atoms of one dimer (In–C₂H₅ and bare P)", "r²SCAN+rVV10": 0.7, "HSE06-D3(BJ)": 0.69, "rev-vdW-DF2": 0.64, "RPBE": 0.49}], "agreement": {"margin": 0.03, "all methods but RPBE": {"on_each_member's_sign": {"agree": 2, "disagree": 0}, "on_each_pair's_order": {"agree": 1, "disagree": 0}}, "all methods": {"on_each_member's_sign": {"agree": 2, "disagree": 0}, "on_each_pair's_order": {"agree": 1, "disagree": 0}}, "HSE06-D3(BJ) against r²SCAN+rVV10": {"on_each_member's_sign": {"agree": 2, "disagree": 0}, "on_each_pair's_order": {"agree": 1, "disagree": 0}, "mean_difference": 0.0, "mean_absolute_difference_as_percent_of_the_mean_size": 1.6, "mean_absolute_difference_in_changes_between_members_as_percent_of_their_mean_size": 16.7}, "rev-vdW-DF2 against r²SCAN+rVV10": {"on_each_member's_sign": {"agree": 2, "disagree": 0}, "on_each_pair's_order": {"agree": 1, "disagree": 0}, "mean_difference": -0.045, "mean_absolute_difference_as_percent_of_the_mean_size": 7.0, "mean_absolute_difference_in_changes_between_members_as_percent_of_their_mean_size": 25.0}, "RPBE against r²SCAN+rVV10": {"on_each_member's_sign": {"agree": 2, "disagree": 0}, "on_each_pair's_order": {"agree": 1, "disagree": 0}, "mean_difference": -0.345, "mean_absolute_difference_as_percent_of_the_mean_size": 53.9, "mean_absolute_difference_in_changes_between_members_as_percent_of_their_mean_size": 225.0}}}]}